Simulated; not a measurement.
{"formula": "SnBiAs2", "space_group": "R-3m", "property": "Bader charges", "method": {"name": "r²SCAN+rVV10, with Bader's analysis of the density", "program": "our DFT code", "known_error": "In our tests on over 100 crystals, our DFT code's and VASP's mean charges of an element differed by 0.01 e in the median, and by about 0.3 e at most, in perchlorates, where our DFT code's match a calculation with all the electrons."}, "notes": ["A Bader charge is not an oxidation state: in a salt it's usually smaller, and in an alloy it also counts how the atoms share the space.", "Our own script averages the atoms' charges, and gives any maximum of the density on a bond between two like atoms of a non-metal or metalloid to those atoms.", "Electrons between the atoms, as in an electride, count as an atom's unless the density has a maximum there.", "The values leave out spin–orbit coupling."], "values": {"mean_charges_e": {"Sn": 0.75, "Bi": 0.65, "As": -0.7}, "mean_basin_volumes_Å3": {"Sn": 21.9, "Bi": 25.9, "As": 25.9}}, "structure": {"cell": {"a": 4.123, "c": 20.323}, "sites": [["Sn", "3a", 0, 0, 0], ["Bi", "3b", 0, 0, 0.5], ["As", "6c", 0, 0, 0.2545]], "relaxed_in": "r²SCAN+rVV10", "starting_structure": "a calculated one from the Alexandria database"}, "ground_state": {"method": "r²SCAN+rVV10", "program": "our DFT code", "energy_above_hull_meV_per_atom": 41, "magnetic_order": "none"}, "notes_on_the_results": {"notes": ["The remaining notes are on the crystal's structure and ground state.", "Spin–orbit coupling takes the ground state's density of states at the Fermi level from 0.43 to 0.53 per eV per atom."]}, "run_times": {"this_property": ["Our DFT code, r²SCAN+rVV10 single point with Bader charges (4 atoms, 2,048 k-points): 22 s on 4 vCPUs (AMD EPYC)."]}}